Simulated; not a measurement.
{"formula": "Cs2SeCl6", "space_group": "Fm-3m", "property": "large polarons", "method": {"name": "r²SCAN+rVV10, by Fröhlich's model and Feynman's solution of it, from the band masses, the Born charges and the vibrations at Γ, with the response to a field in r²SCAN", "program": "dft", "known_error": "In our tests on six simple semiconductors and halides, the electrons' coupling lay within 20% of the value that follows from measurements in five (listed by Devreese, arXiv:cond-mat/0004497) and was half of it in CuCl (whose measured phonon we took from memory), and holes, edges of d or f bands and compounds of Pb, Bi or Po weren't tested."}, "notes": ["Spin–orbit coupling is left out. Where an edge is made of the levels of Se, other than s levels, it can change that carrier's mass severalfold, and the other values change with the mass.", "Masses are in electron masses, at the polar phonons' energy from each band edge, and α is the Fröhlich coupling. The model leaves out short-range forces, which can trap a carrier whatever its α.", "The remaining notes are on the crystal's structure and ground state.", "The gap of a halide in r²SCAN+rVV10 is typically 25 to 35% too narrow, by our tests."], "structure": {"cell": {"a": 10.204}, "sites": [["Cs", "8c", 0.25, 0.25, 0.25], ["Se", "4a", 0, 0, 0], ["Cl", "24e", 0.2373, 0, 0]], "relaxed_in": "r²SCAN+rVV10", "starting_structure": "a measured one from the Crystallography Open Database"}, "values": {"electron_frohlich_coupling": 2.67, "electron_polaron_binding_meV": 67, "electron_polaron_mass_m_e": 1.1, "hole_frohlich_coupling": 5.73, "hole_polaron_binding_meV": null, "hole_polaron_mass_m_e": null, "mean_longitudinal_polar_phonon_meV": 24}, "ground_state": {"method": "r²SCAN+rVV10", "program": "dft", "energy_above_hull_meV_per_atom": 0, "magnetic_order": "none"}, "notes_on_the_results": {"notes": ["ε∞ is 3.41 and ε₀ is 6.47, and 1/ε∞ − 1/ε₀, as a mean over directions, is 0.139. The longitudinal polar modes that screen most lie between 11 and 38 meV. One mean stands for them only roughly.", "Electrons, at L: the conductivity mass is 0.61, and α uses ⟨√m⟩² = 0.60. Summed over the polar modes, α is 2.67, and with a mean phonon of 24 meV the length √(ħ/2mω) is 16.1 Å. The polaron is bound by 67.3 meV, and its mass is 1.1.", "Holes, at W: the conductivity mass is 2.5, and α uses ⟨√m⟩² = 2.8. Summed over the polar modes, α is 5.73, and with a mean phonon of 24 meV the length √(ħ/2mω) is 7.5 Å. The polaron is bound by 155 meV, and its mass is 24. With the band's anisotropy, the coupling adds to the polaron's mass, to first order, as α = 7.16 would in a round band. By direction and band, the masses run from about 1.6 to 22 or more, so one mass stands for them only roughly. The polaron's binding and mass count as no value, since so strongly coupled a carrier may well trap itself and hop, which a large polaron's model doesn't describe.", "Each band within 0.12 eV of an edge is calculated out to 0.4 Å⁻¹ from it, and interpolated smoothly between the calculated directions. The conductivity mass is from the carriers' mean squared speed in those bands, by Boltzmann's weights. Their kT is set to two fifths of the phonons' energy, so that a parabolic band's current would be carried at that energy.", "For the coupling and the range of masses, a band is taken as a parabola in each direction, which understates α and the polaron's mass where it flattens further out. Where it doesn't reach the phonons' energy, the parabola is fitted where it comes nearest to that, and is rough. In the coupling, a split-off band counts by its Boltzmann factor at 300 K, or is left out if it's over 0.04 eV away and flat in some direction. A polaron's mass is the conductivity mass times the factor that Feynman's whole solution gives for the ellipsoid that best fits its band."]}, "run_times": {"this_property": ["r²SCAN+rVV10 finite-difference Γ-point phonons with their ground state (9 atoms, 4×4×4 k-mesh): 19 s on 16 vCPUs (AMD EPYC).", "r²SCAN DFPT permittivity and Born charges with their ground state (9 atoms, 4×4×4 k-mesh, further k-points of its own for the field's response): 22 s on 4 vCPUs (AMD EPYC).", "r²SCAN+rVV10 single point with band energies, 2 runs (9 atoms, 4×4×4 k-mesh): 12 s (bands at 35 k-points) and 14 s (bands at 56 k-points) on 4 vCPUs (AMD EPYC).", "Together these used 8.3 vCPU-minutes."]}}